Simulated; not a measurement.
{"formula": "KNiPaS4", "space_group": "P-1", "property": "band gap", "method": {"name": "HSE06, without phonons or spin–orbit coupling, but for the values that name the coupling", "program": "dft", "known_error": "In our tests on 44 magnetic insulators of 3d metals, HSE06 missed the measured gap, mostly an edge of absorption, by 0.7 eV on average, and was usually too wide."}, "notes": ["Whether the gap is direct is judged in the zone of the magnetic cell, which is twice as large as the crystal's primitive cell and folds its bands.", "HSE06 can open a false gap in a magnetic chalcogenide, pnictide or intermetallic compound of V, Cr, Fe, Co or Ni that is really a metal, or make a real gap far too wide: in one of our tests three times the measured one.", "That is with the moments along c, and is only an estimate, since a magnet's band edges may be other states in the two methods.", "The remaining notes are on the crystal's structure and ground state.", "Few compounds of Pa have been made, so a missing competing phase is likelier than usual.", "r²SCAN can choose the wrong magnetic order, or give one to a crystal that really has none."], "structure": {"cell": {"a": 6.493, "b": 6.548, "c": 8.647, "alpha": 87.81, "beta": 71.27, "gamma": 80.26}, "sites": [["K", "2i", 0.2442, 0.2414, 0.4476], ["Ni", "2i", 0.2439, 0.7346, 0.1675], ["Pa", "2i", 0.2348, 0.197, 0.9432], ["S", "2i", 0.0186, 0.5077, 0.1849], ["S", "2i", 0.024, 0.9834, 0.79], ["S", "2i", 0.4535, 0.7459, 0.3241], ["S", "2i", 0.4581, 0.7891, 0.9135]], "relaxed_in": "r²SCAN", "starting_structure": "a calculated one from the Alexandria database"}, "values": {"band_gap_eV": 2.14, "gap_type": "indirect, but nearly direct", "least_direct_gap_eV": 2.16, "band_gap_with_spin_orbit_eV": 2.14}, "ground_state": {"method": "r²SCAN", "program": "dft", "energy_above_hull_meV_per_atom": 42, "band_gap_eV": 0.85, "band_gap_with_spin_orbit_eV": 0.85, "magnetic_order": "antiferromagnetic"}, "notes_on_the_results": {"notes": ["Spin–orbit coupling doesn't change the gap in r²SCAN on this structure, and so is taken not to change HSE06's.", "The remaining notes are on the crystal's structure and ground state.", "The crystal's relaxation began in space group P2_1/m with 14 atoms in the primitive cell, and didn't keep that symmetry."]}, "run_times": {"this_property": ["HSE06 single point with band energies (28 atoms, 16 k-points, bands at 6 k-points, spin-polarised): 33 min on 32 vCPUs (Intel Xeon)."]}}